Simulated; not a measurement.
{"material": "amorphous Ti₀.₇Ta₀.₃O₂.₁₅ on GaN", "family": "amorphous insulators on GaN and silicon carbide", "design": {"channel": "GaN", "host": "Ti", "guest": "Ta", "share": 0.3, "nitrogen": 0}, "what": "one periodic stack of amorphous Ti₀.₇Ta₀.₃O₂.₁₅ and GaN(0001), with two interfaces", "formula": "Ga120Ta10Ti24H18N120O82", "method": "Quenched from the melt with the learned potential PET-MAD, and partly relaxed in r²SCAN with the channel's inner planes held. The barriers use this stack's line-up, HSE06 edges for the channel, and dielectric-dependent PBE0 edges for the vibrating glass. The channel is two mirrored halves, whose backs are capped with hydrogen and face each other across a gap.", "check_against_measurements": {"summary": "Barriers for holes were compared with 18 photoemission values from three groups, mostly of simple oxides on GaN. A change of insulator within one group's values was 0.63 eV off, against 1.03 eV for predicting no change, but among the metal oxides alone it was hardly better than predicting no change. Barriers for electrons failed the same check (1.6 eV off, no better than no change), and oxynitrides, the interface's own dipole and the other properties are unchecked.", "properties": {"barrier for holes": {"bar": "missed, with an error in a change of 0.63 eV, where 0.5 was allowed and predicting no change gives 1.03", "least_change_taken_as_resolved": "0.65 eV"}}, "failed": {"barrier for electrons": "an error in a change of 1.63 eV, against a bar of 0.50 and 1.60 for predicting no change"}}, "known_limit": "Against 12 measured cases on GaN and SiC, ten of this method's conduction edges were within about 0.8 eV, as often high as low. MgO's was about 3 eV too low, and that of an oxide of Al and Ti 1.5 eV too high. So a change in the barrier for electrons between insulators was no better than predicting none.", "caveats": ["By our own rule, a cell is partly crystallised if its cations' strongest Bragg peak is over half a perfect crystal's. Glassy ones have 0.15 to 0.4 of it, and some lie between.", "The hybrid's gaps of these glasses can miss those of real films by about 2 eV either way. Silica's is 9.9 eV against a measured 8.9 (Afanas'ev and Stesmans, 2000), and MgO's barriers on GaN are 2.3 eV for holes and 0.1 for electrons, against a measured 1.2 and 2.8 (Supardan and colleagues, 2019)."], "against_photoemission": "This very pair wasn't compared. In the check's TiO₂ on GaN, the insulator's conduction edge over the channel's valence edge is 0.53 eV above one group's measured value, and the barrier for holes is 0.34 eV above one group's measured value. This design may miss by another amount.", "quench_ps": 13.8, "partly_crystallised": false, "strongest_bragg_peak_of_the_cations": 0.331, "barriers_ev": {"electrons": 0.641, "holes": 1.081}, "r2scan_gap_at_one_k_point_ev": 2.42, "largest_force_left_ev_angstrom": 0.16, "structure_from_learned_potential": {"lattice_angstrom": [[9.567, 5.524, 0.0], [-9.567, 5.524, 0.0], [0.0, 0.0, 46.978]], "sites_fractional": [["Ga", 0.9934, 0.4969, 0.5994], ["Ga", 0.1628, 0.8311, 0.5957], ["Ga", 0.9986, 0.0042, 0.5975], ["Ga", 0.1664, 0.3388, 0.5954], ["Ga", 0.3319, 0.6654, 0.5978], ["Ga", 0.3297, 0.1639, 0.5941], ["Ga", 0.4956, 0.4972, 0.5974], ["Ga", 0.663, 0.8261, 0.5978], ["Ga", 0.4943, 0.9954, 0.5989], ["Ga", 0.6598, 0.3313, 0.5987], ["Ga", 0.8243, 0.6626, 0.5957], ["Ga", 0.8307, 0.1664, 0.5976], ["N", 0.1621, 0.6622, 0.5847], ["N", 0.3316, 0.9969, 0.5825], ["N", 0.1651, 0.1692, 0.5827], ["N", 0.333, 0.5016, 0.5828], ["N", 0.4984, 0.8328, 0.5841], ["N", 0.4966, 0.3322, 0.5829], ["N", 0.6589, 0.6622, 0.5821], ["N", 0.8276, 0.9968, 0.5842], ["N", 0.6615, 0.1641, 0.5853], ["N", 0.8282, 0.4961, 0.5841], ["N", 0.9945, 0.8334, 0.5844], ["N", 0.9961, 0.3346, 0.5832], ["Ga", 0.166, 0.6651, 0.5426], ["Ga", 0.3341, 0.9995, 0.5415], ["Ga", 0.1663, 0.1671, 0.5415], ["Ga", 0.3341, 0.5006, 0.5418], ["Ga", 0.5, 0.8334, 0.5426], ["Ga", 0.5005, 0.3341, 0.5418], ["Ga", 0.6651, 0.6662, 0.5415], ["Ga", 0.8322, 0.9993, 0.5425], ["Ga", 0.6657, 0.1662, 0.543], ["Ga", 0.8327, 0.4988, 0.5425], ["Ga", 0.9991, 0.8336, 0.5422], ["Ga", 0.9993, 0.3339, 0.5421], ["N", 0.0, 0.5, 0.5283], ["N", 0.1667, 0.8333, 0.5283], ["N", 0.0, 0.0, 0.5283], ["N", 0.1667, 0.3333, 0.5283], ["N", 0.3333, 0.6667, 0.5283], ["N", 0.3333, 0.1667, 0.5283], ["N", 0.5, 0.5, 0.5283], ["N", 0.6667, 0.8333, 0.5283], ["N", 0.5, 0.0, 0.5283], ["N", 0.6667, 0.3333, 0.5283], ["N", 0.8333, 0.6667, 0.5283], ["N", 0.8333, 0.1667, 0.5283], ["Ga", 0.0, 0.5, 0.4867], ["Ga", 0.1667, 0.8333, 0.4867], ["Ga", 0.0, 0.0, 0.4867], ["Ga", 0.1667, 0.3333, 0.4867], ["Ga", 0.3333, 0.6667, 0.4867], ["Ga", 0.3333, 0.1667, 0.4867], ["Ga", 0.5, 0.5, 0.4867], ["Ga", 0.6667, 0.8333, 0.4867], ["Ga", 0.5, 0.0, 0.4867], ["Ga", 0.6667, 0.3333, 0.4867], ["Ga", 0.8333, 0.6667, 0.4867], ["Ga", 0.8333, 0.1667, 0.4867], ["N", 0.1667, 0.6667, 0.4731], ["N", 0.3333, 1.0, 0.4731], ["N", 0.1667, 0.1667, 0.4731], ["N", 0.3333, 0.5, 0.4731], ["N", 0.5, 0.8333, 0.4731], ["N", 0.5, 0.3333, 0.4731], ["N", 0.6667, 0.6667, 0.4731], ["N", 0.8333, 1.0, 0.4731], ["N", 0.6667, 0.1667, 0.4731], ["N", 0.8333, 0.5, 0.4731], ["N", 0.0, 0.8333, 0.4731], ["N", 1.0, 0.3333, 0.4731], ["Ga", 0.1667, 0.6667, 0.4314], ["Ga", 0.3333, 1.0, 0.4314], ["Ga", 0.1667, 0.1667, 0.4314], ["Ga", 0.3333, 0.5, 0.4314], ["Ga", 0.5, 0.8333, 0.4314], ["Ga", 0.5, 0.3333, 0.4314], ["Ga", 0.6667, 0.6667, 0.4314], ["Ga", 0.8333, 1.0, 0.4314], ["Ga", 0.6667, 0.1667, 0.4314], ["Ga", 0.8333, 0.5, 0.4314], ["Ga", 0.0, 0.8333, 0.4314], ["Ga", 1.0, 0.3333, 0.4314], ["N", 0.0, 0.5, 0.4178], ["N", 0.1667, 0.8333, 0.4178], ["N", 0.0, 0.0, 0.4178], ["N", 0.1667, 0.3333, 0.4178], ["N", 0.3333, 0.6667, 0.4178], ["N", 0.3333, 0.1667, 0.4178], ["N", 0.5, 0.5, 0.4178], ["N", 0.6667, 0.8333, 0.4178], ["N", 0.5, 0.0, 0.4178], ["N", 0.6667, 0.3333, 0.4178], ["N", 0.8333, 0.6667, 0.4178], ["N", 0.8333, 0.1667, 0.4178], ["Ga", 0.0, 0.5, 0.3761], ["Ga", 0.1667, 0.8333, 0.3761], ["Ga", 0.0, 0.0, 0.3761], ["Ga", 0.1667, 0.3333, 0.3761], ["Ga", 0.3333, 0.6667, 0.3761], ["Ga", 0.3333, 0.1667, 0.3761], ["Ga", 0.5, 0.5, 0.3761], ["Ga", 0.6667, 0.8333, 0.3761], ["Ga", 0.5, 0.0, 0.3761], ["Ga", 0.6667, 0.3333, 0.3761], ["Ga", 0.8333, 0.6667, 0.3761], ["Ga", 0.8333, 0.1667, 0.3761], ["N", 0.1667, 0.6667, 0.3625], ["N", 0.3333, 1.0, 0.3625], ["N", 0.1667, 0.1667, 0.3625], ["N", 0.3333, 0.5, 0.3625], ["N", 0.5, 0.8333, 0.3625], ["N", 0.5, 0.3333, 0.3625], ["N", 0.6667, 0.6667, 0.3625], ["N", 0.8333, 1.0, 0.3625], ["N", 0.6667, 0.1667, 0.3625], ["N", 0.8333, 0.5, 0.3625], ["N", 0.0, 0.8333, 0.3625], ["N", 1.0, 0.3333, 0.3625], ["H", 0.3333, 1.0, 0.3408], ["H", 0.1667, 0.1667, 0.3408], ["H", 0.3333, 0.5, 0.3408], ["H", 0.5, 0.8333, 0.3408], ["H", 0.6667, 0.6667, 0.3408], ["H", 0.6667, 0.1667, 0.3408], ["H", 0.8333, 0.5, 0.3408], ["H", 0.0, 0.8333, 0.3408], ["H", 1.0, 0.3333, 0.3408], ["Ga", 0.9989, 0.5028, 0.0027], ["Ga", 0.1669, 0.8396, 0.0012], ["Ga", 0.997, 0.0004, 0.9998], ["Ga", 0.1651, 0.337, 0.0003], ["Ga", 0.3325, 0.671, 0.9982], ["Ga", 0.3333, 0.1714, 0.0004], ["Ga", 0.4969, 0.5016, 0.0011], ["Ga", 0.6652, 0.8358, 0.0002], ["Ga", 0.4995, 0.0016, 0.9998], ["Ga", 0.6663, 0.3384, 0.9981], ["Ga", 0.8281, 0.6676, 0.0001], ["Ga", 0.8342, 0.1692, 0.0004], ["N", 0.1685, 0.6731, 0.0136], ["N", 0.3361, 0.0064, 0.0139], ["N", 0.1634, 0.1683, 0.0134], ["N", 0.3313, 0.5047, 0.0136], ["N", 0.4978, 0.8338, 0.0135], ["N", 0.4999, 0.3353, 0.0138], ["N", 0.6622, 0.669, 0.0141], ["N", 0.8325, 0.0011, 0.014], ["N", 0.6669, 0.1713, 0.0121], ["N", 0.8313, 0.5022, 0.0137], ["N", 0.9954, 0.8334, 0.0136], ["N", 0.9991, 0.3345, 0.0144], ["Ga", 0.1681, 0.6681, 0.0552], ["Ga", 0.3343, 0.0012, 0.0553], ["Ga", 0.1661, 0.1667, 0.0551], ["Ga", 0.3332, 0.5012, 0.0551], ["Ga", 0.4995, 0.8328, 0.055], ["Ga", 0.5004, 0.3334, 0.0552], ["Ga", 0.6661, 0.6672, 0.0554], ["Ga", 0.8334, 0.9999, 0.0553], ["Ga", 0.6667, 0.1676, 0.0545], ["Ga", 0.8323, 0.5, 0.0552], ["Ga", 0.999, 0.8332, 0.0552], ["Ga", 0.0, 0.3328, 0.0556], ["N", 0.0, 0.5, 0.0689], ["N", 0.1667, 0.8333, 0.0689], ["N", 0.0, 0.0, 0.0689], ["N", 0.1667, 0.3333, 0.0689], ["N", 0.3333, 0.6667, 0.0689], ["N", 0.3333, 0.1667, 0.0689], ["N", 0.5, 0.5, 0.0689], ["N", 0.6667, 0.8333, 0.0689], ["N", 0.5, 0.0, 0.0689], ["N", 0.6667, 0.3333, 0.0689], ["N", 0.8333, 0.6667, 0.0689], ["N", 0.8333, 0.1667, 0.0689], ["Ga", 0.0, 0.5, 0.1106], ["Ga", 0.1667, 0.8333, 0.1106], ["Ga", 0.0, 0.0, 0.1106], ["Ga", 0.1667, 0.3333, 0.1106], ["Ga", 0.3333, 0.6667, 0.1106], ["Ga", 0.3333, 0.1667, 0.1106], ["Ga", 0.5, 0.5, 0.1106], ["Ga", 0.6667, 0.8333, 0.1106], ["Ga", 0.5, 0.0, 0.1106], ["Ga", 0.6667, 0.3333, 0.1106], ["Ga", 0.8333, 0.6667, 0.1106], ["Ga", 0.8333, 0.1667, 0.1106], ["N", 0.1667, 0.6667, 0.1242], ["N", 0.3333, 1.0, 0.1242], ["N", 0.1667, 0.1667, 0.1242], ["N", 0.3333, 0.5, 0.1242], ["N", 0.5, 0.8333, 0.1242], ["N", 0.5, 0.3333, 0.1242], ["N", 0.6667, 0.6667, 0.1242], ["N", 0.8333, 1.0, 0.1242], ["N", 0.6667, 0.1667, 0.1242], ["N", 0.8333, 0.5, 0.1242], ["N", 0.0, 0.8333, 0.1242], ["N", 1.0, 0.3333, 0.1242], ["Ga", 0.1667, 0.6667, 0.1659], ["Ga", 0.3333, 1.0, 0.1659], ["Ga", 0.1667, 0.1667, 0.1659], ["Ga", 0.3333, 0.5, 0.1659], ["Ga", 0.5, 0.8333, 0.1659], ["Ga", 0.5, 0.3333, 0.1659], ["Ga", 0.6667, 0.6667, 0.1659], ["Ga", 0.8333, 1.0, 0.1659], ["Ga", 0.6667, 0.1667, 0.1659], ["Ga", 0.8333, 0.5, 0.1659], ["Ga", 0.0, 0.8333, 0.1659], ["Ga", 1.0, 0.3333, 0.1659], ["N", 0.0, 0.5, 0.1795], ["N", 0.1667, 0.8333, 0.1795], ["N", 0.0, 0.0, 0.1795], ["N", 0.1667, 0.3333, 0.1795], ["N", 0.3333, 0.6667, 0.1795], ["N", 0.3333, 0.1667, 0.1795], ["N", 0.5, 0.5, 0.1795], ["N", 0.6667, 0.8333, 0.1795], ["N", 0.5, 0.0, 0.1795], ["N", 0.6667, 0.3333, 0.1795], ["N", 0.8333, 0.6667, 0.1795], ["N", 0.8333, 0.1667, 0.1795], ["Ga", 0.0, 0.5, 0.2211], ["Ga", 0.1667, 0.8333, 0.2211], ["Ga", 0.0, 0.0, 0.2211], ["Ga", 0.1667, 0.3333, 0.2211], ["Ga", 0.3333, 0.6667, 0.2211], ["Ga", 0.3333, 0.1667, 0.2211], ["Ga", 0.5, 0.5, 0.2211], ["Ga", 0.6667, 0.8333, 0.2211], ["Ga", 0.5, 0.0, 0.2211], ["Ga", 0.6667, 0.3333, 0.2211], ["Ga", 0.8333, 0.6667, 0.2211], ["Ga", 0.8333, 0.1667, 0.2211], ["N", 0.1667, 0.6667, 0.2348], ["N", 0.3333, 1.0, 0.2348], ["N", 0.1667, 0.1667, 0.2348], ["N", 0.3333, 0.5, 0.2348], ["N", 0.5, 0.8333, 0.2348], ["N", 0.5, 0.3333, 0.2348], ["N", 0.6667, 0.6667, 0.2348], ["N", 0.8333, 1.0, 0.2348], ["N", 0.6667, 0.1667, 0.2348], ["N", 0.8333, 0.5, 0.2348], ["N", 0.0, 0.8333, 0.2348], ["N", 1.0, 0.3333, 0.2348], ["H", 0.3333, 1.0, 0.2565], ["H", 0.1667, 0.1667, 0.2565], ["H", 0.3333, 0.5, 0.2565], ["H", 0.5, 0.8333, 0.2565], ["H", 0.6667, 0.6667, 0.2565], ["H", 0.6667, 0.1667, 0.2565], ["H", 0.8333, 0.5, 0.2565], ["H", 0.0, 0.8333, 0.2565], ["H", 1.0, 0.3333, 0.2565], ["Ti", 0.21, 0.3889, 0.7813], ["O", 0.264, 0.0186, 0.8154], ["O", 0.0952, 0.014, 0.8562], ["O", 0.3538, 0.6599, 0.6367], ["Ta", 0.9331, 0.4059, 0.7468], ["Ti", 0.486, 0.3169, 0.6589], ["O", 0.6769, 0.9923, 0.9159], ["O", 0.9192, 0.0367, 0.9041], ["Ti", 0.0347, 0.731, 0.7775], ["O", 0.4976, 0.6458, 0.6775], ["O", 0.0204, 0.746, 0.8724], ["O", 0.5367, 0.5852, 0.8546], ["O", 0.2706, 0.9014, 0.7172], ["O", 0.2705, 0.1552, 0.731], ["Ta", 0.2245, 0.6305, 0.8358], ["O", 0.3462, 0.5468, 0.7658], ["O", 0.7989, 0.8051, 0.689], ["O", 0.0948, 0.7144, 0.6854], ["O", 0.4752, 0.4732, 0.637], ["Ti", 0.4996, 0.8588, 0.936], ["O", 0.543, 0.7261, 0.9096], ["O", 0.8141, 0.3812, 0.8805], ["O", 0.7687, 0.2468, 0.7552], ["O", 0.1449, 0.9811, 0.68], ["O", 0.2413, 0.8072, 0.8522], ["O", 0.3967, 0.7376, 0.8107], ["O", 0.4828, 0.4362, 0.9104], ["Ta", 0.6676, 0.6414, 0.6638], ["O", 0.688, 0.9626, 0.6793], ["Ta", 0.2733, 0.0891, 0.7789], ["Ti", 0.6583, 0.5071, 0.9416], ["O", 0.2448, 0.2438, 0.7856], ["O", 0.6773, 0.7921, 0.8095], ["O", 0.7809, 0.6495, 0.9623], ["O", 0.4369, 0.1056, 0.7627], ["O", 0.9228, 0.4306, 0.7072], ["Ti", 0.5784, 0.8802, 0.8167], ["O", 0.4615, 0.8491, 0.7555], ["O", 0.9863, 0.7818, 0.8114], ["O", 0.0079, 0.3626, 0.9136], ["O", 0.1662, 0.3716, 0.6346], ["O", 0.8567, 0.1574, 0.9616], ["O", 0.6628, 0.3667, 0.9591], ["Ti", 0.2421, 0.7137, 0.7054], ["Ta", 0.1507, 0.5175, 0.9378], ["O", 0.1837, 0.4687, 0.8124], ["O", 0.5633, 0.084, 0.7193], ["Ta", 0.9812, 0.8078, 0.7021], ["O", 0.3166, 0.6064, 0.8653], ["O", 0.1812, 0.9434, 0.9087], ["O", 0.1291, 0.9227, 0.7664], ["O", 0.8663, 0.1952, 0.6359], ["O", 0.1743, 0.7101, 0.7945], ["O", 0.1285, 0.6416, 0.9128], ["Ti", 0.0173, 0.2058, 0.6514], ["O", 0.9932, 0.0001, 0.9587], ["Ti", 0.8277, 0.0117, 0.9422], ["Ti", 0.1186, 0.8831, 0.8388], ["Ti", 0.5231, 0.8406, 0.6595], ["O", 0.7807, 0.8425, 0.8652], ["Ti", 0.3017, 0.9961, 0.6549], ["O", 0.5885, 0.9157, 0.8542], ["O", 0.259, 0.2972, 0.6786], ["O", 0.422, 0.1533, 0.6832], ["O", 0.1909, 0.3711, 0.9609], ["O", 0.7727, 0.6431, 0.6329], ["O", 0.3351, 0.1469, 0.6336], ["O", 0.2795, 0.4721, 0.9143], ["O", 0.3093, 0.1854, 0.9609], ["Ti", 0.3263, 0.3509, 0.9383], ["Ti", 0.0862, 0.1238, 0.8845], ["O", 0.7685, 0.5761, 0.8434], ["Ti", 0.1611, 0.1385, 0.7001], ["Ta", 0.4452, 0.5681, 0.89], ["Ti", 0.3189, 0.5119, 0.6621], ["O", 0.3856, 0.8606, 0.9082], ["O", 0.6191, 0.3209, 0.6372], ["Ti", 0.3196, 0.6981, 0.7704], ["O", 0.7628, 0.5787, 0.9065], ["O", 0.0593, 0.347, 0.758], ["Ta", 0.6255, 0.0438, 0.7529], ["O", 0.9831, 0.1549, 0.6905], ["O", 0.1013, 0.2775, 0.8677], ["O", 0.8463, 0.6236, 0.682], ["O", 0.0179, 0.0629, 0.6347], ["O", 0.1726, 0.8926, 0.9641], ["O", 0.9687, 0.5048, 0.6386], ["O", 0.2083, 0.1913, 0.9144], ["Ti", 0.8243, 0.9845, 0.7031], ["O", 0.9236, 0.5322, 0.7712], ["O", 0.4671, 0.9617, 0.6389], ["Ti", 0.1643, 0.018, 0.9428], ["Ti", 0.3941, 0.0783, 0.7206], ["O", 0.328, 0.6736, 0.9572], ["Ti", 0.2131, 0.8099, 0.8945], ["Ti", 0.9491, 0.539, 0.6745], ["O", 0.4848, 0.4781, 0.9617], ["Ti", 0.7337, 0.9754, 0.8795], ["O", 0.643, 0.7898, 0.6367], ["O", 0.2122, 0.5464, 0.6862], ["O", 0.9641, 0.727, 0.7363], ["O", 0.0394, 0.5083, 0.8527], ["O", 0.6314, 0.0305, 0.7944], ["O", 0.675, 0.8636, 0.9607], ["Ta", 0.8576, 0.5679, 0.8758], ["O", 0.9897, 0.9733, 0.719], ["O", 0.7505, 0.9948, 0.7377], ["O", 0.4095, 0.8188, 0.689], ["O", 0.5867, 0.4629, 0.6828], ["Ta", 0.9619, 0.3354, 0.8756], ["O", 0.1828, 0.6388, 0.7415], ["O", 0.8257, 0.1525, 0.8648], ["Ti", 0.7062, 0.7062, 0.8399], ["O", 0.0237, 0.5012, 0.9645], ["O", 0.1793, 0.8561, 0.6342], ["O", 0.4925, 0.9722, 0.9612]]}, "structure_after_r2scan": {"lattice_angstrom": [[9.567, 5.524, 0.0], [-9.567, 5.524, 0.0], [0.0, 0.0, 46.978]], "sites_fractional": [["Ga", 0.996, 0.4984, 0.5998], ["Ga", 0.1659, 0.8322, 0.5965], ["Ga", 0.0008, 0.0022, 0.5975], ["Ga", 0.1684, 0.3379, 0.5961], ["Ga", 0.3346, 0.6676, 0.5952], ["Ga", 0.3314, 0.1616, 0.596], ["Ga", 0.4976, 0.4965, 0.598], ["Ga", 0.6659, 0.8339, 0.5945], ["Ga", 0.5001, 0.9982, 0.5962], ["Ga", 0.662, 0.3306, 0.5995], ["Ga", 0.8246, 0.6641, 0.5977], ["Ga", 0.8391, 0.1677, 0.5994], ["N", 0.1631, 0.6628, 0.5844], ["N", 0.3331, 0.9972, 0.5822], ["N", 0.1682, 0.1691, 0.5834], ["N", 0.3355, 0.5007, 0.5829], ["N", 0.4984, 0.8336, 0.5818], ["N", 0.4987, 0.3316, 0.5838], ["N", 0.6604, 0.6635, 0.5828], ["N", 0.8355, 0.0019, 0.5833], ["N", 0.6702, 0.1678, 0.5855], ["N", 0.8294, 0.4982, 0.5853], ["N", 0.9959, 0.8311, 0.585], ["N", 0.0005, 0.337, 0.5839], ["Ga", 0.1654, 0.6654, 0.5424], ["Ga", 0.3336, 0.9997, 0.5414], ["Ga", 0.167, 0.1672, 0.542], ["Ga", 0.3341, 0.4998, 0.5417], ["Ga", 0.4997, 0.8336, 0.5411], ["Ga", 0.5003, 0.3335, 0.5423], ["Ga", 0.6654, 0.6657, 0.5418], ["Ga", 0.8342, 0.0013, 0.5421], ["Ga", 0.6679, 0.1674, 0.543], ["Ga", 0.8328, 0.4994, 0.543], ["Ga", 0.999, 0.8331, 0.5426], ["Ga", 0.9998, 0.3342, 0.5425], ["N", 0.0, 0.5, 0.5283], ["N", 0.1667, 0.8333, 0.5283], ["N", 0.0, 0.0, 0.5283], ["N", 0.1667, 0.3333, 0.5283], ["N", 0.3333, 0.6667, 0.5283], ["N", 0.3333, 0.1667, 0.5283], ["N", 0.5, 0.5, 0.5283], ["N", 0.6667, 0.8333, 0.5283], ["N", 0.5, 0.0, 0.5283], ["N", 0.6667, 0.3333, 0.5283], ["N", 0.8333, 0.6667, 0.5283], ["N", 0.8333, 0.1667, 0.5283], ["Ga", 0.0, 0.5, 0.4867], ["Ga", 0.1667, 0.8333, 0.4867], ["Ga", 0.0, 0.0, 0.4867], ["Ga", 0.1667, 0.3333, 0.4867], ["Ga", 0.3333, 0.6667, 0.4867], ["Ga", 0.3333, 0.1667, 0.4867], ["Ga", 0.5, 0.5, 0.4867], ["Ga", 0.6667, 0.8333, 0.4867], ["Ga", 0.5, 0.0, 0.4867], ["Ga", 0.6667, 0.3333, 0.4867], ["Ga", 0.8333, 0.6667, 0.4867], ["Ga", 0.8333, 0.1667, 0.4867], ["N", 0.1667, 0.6667, 0.4731], ["N", 0.3333, 1.0, 0.4731], ["N", 0.1667, 0.1667, 0.4731], ["N", 0.3333, 0.5, 0.4731], ["N", 0.5, 0.8333, 0.4731], ["N", 0.5, 0.3333, 0.4731], ["N", 0.6667, 0.6667, 0.4731], ["N", 0.8333, 1.0, 0.4731], ["N", 0.6667, 0.1667, 0.4731], ["N", 0.8333, 0.5, 0.4731], ["N", 0.0, 0.8333, 0.4731], ["N", 1.0, 0.3333, 0.4731], ["Ga", 0.1667, 0.6667, 0.4314], ["Ga", 0.3333, 1.0, 0.4314], ["Ga", 0.1667, 0.1667, 0.4314], ["Ga", 0.3333, 0.5, 0.4314], ["Ga", 0.5, 0.8333, 0.4314], ["Ga", 0.5, 0.3333, 0.4314], ["Ga", 0.6667, 0.6667, 0.4314], ["Ga", 0.8333, 1.0, 0.4314], ["Ga", 0.6667, 0.1667, 0.4314], ["Ga", 0.8333, 0.5, 0.4314], ["Ga", 0.0, 0.8333, 0.4314], ["Ga", 1.0, 0.3333, 0.4314], ["N", 0.0, 0.5, 0.4178], ["N", 0.1667, 0.8333, 0.4178], ["N", 0.0, 0.0, 0.4178], ["N", 0.1667, 0.3333, 0.4178], ["N", 0.3333, 0.6667, 0.4178], ["N", 0.3333, 0.1667, 0.4178], ["N", 0.5, 0.5, 0.4178], ["N", 0.6667, 0.8333, 0.4178], ["N", 0.5, 0.0, 0.4178], ["N", 0.6667, 0.3333, 0.4178], ["N", 0.8333, 0.6667, 0.4178], ["N", 0.8333, 0.1667, 0.4178], ["Ga", 0.0, 0.5, 0.3761], ["Ga", 0.1667, 0.8333, 0.3761], ["Ga", 0.0, 0.0, 0.3761], ["Ga", 0.1667, 0.3333, 0.3761], ["Ga", 0.3333, 0.6667, 0.3761], ["Ga", 0.3333, 0.1667, 0.3761], ["Ga", 0.5, 0.5, 0.3761], ["Ga", 0.6667, 0.8333, 0.3761], ["Ga", 0.5, 0.0, 0.3761], ["Ga", 0.6667, 0.3333, 0.3761], ["Ga", 0.8333, 0.6667, 0.3761], ["Ga", 0.8333, 0.1667, 0.3761], ["N", 0.1667, 0.6667, 0.3625], ["N", 0.3333, 1.0, 0.3625], ["N", 0.1667, 0.1667, 0.3625], ["N", 0.3333, 0.5, 0.3625], ["N", 0.5, 0.8333, 0.3625], ["N", 0.5, 0.3333, 0.3625], ["N", 0.6667, 0.6667, 0.3625], ["N", 0.8333, 1.0, 0.3625], ["N", 0.6667, 0.1667, 0.3625], ["N", 0.8333, 0.5, 0.3625], ["N", 0.0, 0.8333, 0.3625], ["N", 1.0, 0.3333, 0.3625], ["H", 0.3333, 1.0, 0.3408], ["H", 0.1667, 0.1667, 0.3408], ["H", 0.3333, 0.5, 0.3408], ["H", 0.5, 0.8333, 0.3408], ["H", 0.6667, 0.6667, 0.3408], ["H", 0.6667, 0.1667, 0.3408], ["H", 0.8333, 0.5, 0.3408], ["H", 0.0, 0.8333, 0.3408], ["H", 1.0, 0.3333, 0.3408], ["Ga", 0.0016, 0.5004, 0.0023], ["Ga", 0.1686, 0.8371, 0.0013], ["Ga", 0.0001, 0.9987, 1.0], ["Ga", 0.168, 0.3346, 0.0002], ["Ga", 0.335, 0.6685, 0.998], ["Ga", 0.3358, 0.1691, 0.0007], ["Ga", 0.4996, 0.4993, 0.0008], ["Ga", 0.6681, 0.8343, 0.0002], ["Ga", 0.5017, 0.9988, 0.9994], ["Ga", 0.6684, 0.3358, 0.9984], ["Ga", 0.8303, 0.6653, 0.9998], ["Ga", 0.837, 0.1672, 0.0003], ["N", 0.1707, 0.6708, 0.0134], ["N", 0.3385, 0.004, 0.0138], ["N", 0.1663, 0.1666, 0.0135], ["N", 0.3341, 0.5028, 0.0135], ["N", 0.5001, 0.8317, 0.0134], ["N", 0.5023, 0.3335, 0.014], ["N", 0.6648, 0.6669, 0.0139], ["N", 0.8352, 0.9996, 0.0141], ["N", 0.669, 0.1685, 0.0121], ["N", 0.8343, 0.5003, 0.0135], ["N", 0.9975, 0.8314, 0.0136], ["N", 0.0018, 0.3325, 0.0144], ["Ga", 0.1683, 0.6677, 0.0551], ["Ga", 0.3347, 0.001, 0.0553], ["Ga", 0.1663, 0.1667, 0.0551], ["Ga", 0.3336, 0.501, 0.055], ["Ga", 0.4997, 0.8326, 0.0549], ["Ga", 0.5006, 0.3333, 0.0552], ["Ga", 0.6663, 0.6669, 0.0552], ["Ga", 0.8337, 0.9998, 0.0553], ["Ga", 0.6668, 0.1672, 0.0545], ["Ga", 0.8328, 0.5, 0.0551], ["Ga", 0.9991, 0.8329, 0.0552], ["Ga", 0.0003, 0.3326, 0.0556], ["N", 0.0, 0.5, 0.0689], ["N", 0.1667, 0.8333, 0.0689], ["N", 0.0, 0.0, 0.0689], ["N", 0.1667, 0.3333, 0.0689], ["N", 0.3333, 0.6667, 0.0689], ["N", 0.3333, 0.1667, 0.0689], ["N", 0.5, 0.5, 0.0689], ["N", 0.6667, 0.8333, 0.0689], ["N", 0.5, 0.0, 0.0689], ["N", 0.6667, 0.3333, 0.0689], ["N", 0.8333, 0.6667, 0.0689], ["N", 0.8333, 0.1667, 0.0689], ["Ga", 0.0, 0.5, 0.1106], ["Ga", 0.1667, 0.8333, 0.1106], ["Ga", 0.0, 0.0, 0.1106], ["Ga", 0.1667, 0.3333, 0.1106], ["Ga", 0.3333, 0.6667, 0.1106], ["Ga", 0.3333, 0.1667, 0.1106], ["Ga", 0.5, 0.5, 0.1106], ["Ga", 0.6667, 0.8333, 0.1106], ["Ga", 0.5, 0.0, 0.1106], ["Ga", 0.6667, 0.3333, 0.1106], ["Ga", 0.8333, 0.6667, 0.1106], ["Ga", 0.8333, 0.1667, 0.1106], ["N", 0.1667, 0.6667, 0.1242], ["N", 0.3333, 1.0, 0.1242], ["N", 0.1667, 0.1667, 0.1242], ["N", 0.3333, 0.5, 0.1242], ["N", 0.5, 0.8333, 0.1242], ["N", 0.5, 0.3333, 0.1242], ["N", 0.6667, 0.6667, 0.1242], ["N", 0.8333, 1.0, 0.1242], ["N", 0.6667, 0.1667, 0.1242], ["N", 0.8333, 0.5, 0.1242], ["N", 0.0, 0.8333, 0.1242], ["N", 1.0, 0.3333, 0.1242], ["Ga", 0.1667, 0.6667, 0.1659], ["Ga", 0.3333, 1.0, 0.1659], ["Ga", 0.1667, 0.1667, 0.1659], ["Ga", 0.3333, 0.5, 0.1659], ["Ga", 0.5, 0.8333, 0.1659], ["Ga", 0.5, 0.3333, 0.1659], ["Ga", 0.6667, 0.6667, 0.1659], ["Ga", 0.8333, 1.0, 0.1659], ["Ga", 0.6667, 0.1667, 0.1659], ["Ga", 0.8333, 0.5, 0.1659], ["Ga", 0.0, 0.8333, 0.1659], ["Ga", 1.0, 0.3333, 0.1659], ["N", 0.0, 0.5, 0.1795], ["N", 0.1667, 0.8333, 0.1795], ["N", 0.0, 0.0, 0.1795], ["N", 0.1667, 0.3333, 0.1795], ["N", 0.3333, 0.6667, 0.1795], ["N", 0.3333, 0.1667, 0.1795], ["N", 0.5, 0.5, 0.1795], ["N", 0.6667, 0.8333, 0.1795], ["N", 0.5, 0.0, 0.1795], ["N", 0.6667, 0.3333, 0.1795], ["N", 0.8333, 0.6667, 0.1795], ["N", 0.8333, 0.1667, 0.1795], ["Ga", 0.0, 0.5, 0.2211], ["Ga", 0.1667, 0.8333, 0.2211], ["Ga", 0.0, 0.0, 0.2211], ["Ga", 0.1667, 0.3333, 0.2211], ["Ga", 0.3333, 0.6667, 0.2211], ["Ga", 0.3333, 0.1667, 0.2211], ["Ga", 0.5, 0.5, 0.2211], ["Ga", 0.6667, 0.8333, 0.2211], ["Ga", 0.5, 0.0, 0.2211], ["Ga", 0.6667, 0.3333, 0.2211], ["Ga", 0.8333, 0.6667, 0.2211], ["Ga", 0.8333, 0.1667, 0.2211], ["N", 0.1667, 0.6667, 0.2348], ["N", 0.3333, 1.0, 0.2348], ["N", 0.1667, 0.1667, 0.2348], ["N", 0.3333, 0.5, 0.2348], ["N", 0.5, 0.8333, 0.2348], ["N", 0.5, 0.3333, 0.2348], ["N", 0.6667, 0.6667, 0.2348], ["N", 0.8333, 1.0, 0.2348], ["N", 0.6667, 0.1667, 0.2348], ["N", 0.8333, 0.5, 0.2348], ["N", 0.0, 0.8333, 0.2348], ["N", 1.0, 0.3333, 0.2348], ["H", 0.3333, 1.0, 0.2565], ["H", 0.1667, 0.1667, 0.2565], ["H", 0.3333, 0.5, 0.2565], ["H", 0.5, 0.8333, 0.2565], ["H", 0.6667, 0.6667, 0.2565], ["H", 0.6667, 0.1667, 0.2565], ["H", 0.8333, 0.5, 0.2565], ["H", 0.0, 0.8333, 0.2565], ["H", 1.0, 0.3333, 0.2565], ["Ti", 0.2274, 0.3797, 0.783], ["O", 0.2769, 0.0086, 0.8164], ["O", 0.103, 0.0047, 0.8564], ["O", 0.3591, 0.6619, 0.6342], ["Ta", 0.9575, 0.3974, 0.7477], ["Ti", 0.4746, 0.2833, 0.6589], ["O", 0.6868, 0.9857, 0.9157], ["O", 0.9316, 0.0322, 0.905], ["Ti", 0.0451, 0.719, 0.7789], ["O", 0.5186, 0.6624, 0.6745], ["O", 0.0319, 0.7385, 0.8727], ["O", 0.5519, 0.5786, 0.8554], ["O", 0.292, 0.88, 0.7239], ["O", 0.2789, 0.1311, 0.7333], ["Ta", 0.2376, 0.6235, 0.836], ["O", 0.3623, 0.5385, 0.768], ["O", 0.7862, 0.776, 0.693], ["O", 0.0837, 0.6867, 0.6897], ["O", 0.4764, 0.469, 0.6386], ["Ti", 0.5099, 0.8542, 0.9359], ["O", 0.5531, 0.7178, 0.9104], ["O", 0.8192, 0.3604, 0.8796], ["O", 0.7911, 0.2411, 0.7575], ["O", 0.133, 0.9401, 0.6866], ["O", 0.2535, 0.7982, 0.8527], ["O", 0.4091, 0.724, 0.8116], ["O", 0.4931, 0.4281, 0.9108], ["Ta", 0.6591, 0.6067, 0.668], ["O", 0.6746, 0.9438, 0.6855], ["Ta", 0.2875, 0.0781, 0.7796], ["Ti", 0.6678, 0.4995, 0.9411], ["O", 0.2663, 0.2369, 0.7874], ["O", 0.6955, 0.7834, 0.8108], ["O", 0.787, 0.644, 0.9618], ["O", 0.4542, 0.0935, 0.765], ["O", 0.9365, 0.4103, 0.7077], ["Ti", 0.5911, 0.866, 0.8176], ["O", 0.4798, 0.8402, 0.7569], ["O", 0.9961, 0.768, 0.8129], ["O", 0.0183, 0.3541, 0.9131], ["O", 0.1833, 0.3644, 0.6359], ["O", 0.8623, 0.1528, 0.9618], ["O", 0.6675, 0.3591, 0.9593], ["Ti", 0.2469, 0.7071, 0.7049], ["Ta", 0.1584, 0.5083, 0.9379], ["O", 0.1918, 0.4567, 0.8136], ["O", 0.5801, 0.081, 0.7215], ["Ta", 0.9667, 0.7797, 0.7052], ["O", 0.3288, 0.5985, 0.8657], ["O", 0.1896, 0.9366, 0.9089], ["O", 0.1394, 0.9097, 0.7682], ["O", 0.8955, 0.1905, 0.6369], ["O", 0.1915, 0.7037, 0.7949], ["O", 0.1358, 0.6324, 0.9128], ["Ti", 0.0386, 0.1854, 0.654], ["O", 0.9996, 0.9958, 0.9592], ["Ti", 0.8365, 0.0078, 0.9425], ["Ti", 0.1302, 0.8744, 0.8394], ["Ti", 0.5421, 0.8452, 0.6592], ["O", 0.7953, 0.8299, 0.8674], ["Ti", 0.3335, 0.9638, 0.6552], ["O", 0.5975, 0.8982, 0.8551], ["O", 0.229, 0.236, 0.6784], ["O", 0.424, 0.1262, 0.6835], ["O", 0.1969, 0.3634, 0.9609], ["O", 0.7647, 0.6492, 0.6351], ["O", 0.345, 0.136, 0.6346], ["O", 0.2913, 0.4667, 0.9148], ["O", 0.3139, 0.178, 0.9612], ["Ti", 0.3353, 0.344, 0.9383], ["Ti", 0.0966, 0.1167, 0.8844], ["O", 0.7814, 0.5628, 0.8441], ["Ti", 0.149, 0.098, 0.7041], ["Ta", 0.4569, 0.5614, 0.8903], ["Ti", 0.3297, 0.5203, 0.6568], ["O", 0.3949, 0.8528, 0.9081], ["O", 0.6255, 0.3203, 0.6387], ["Ti", 0.3323, 0.6893, 0.7703], ["O", 0.779, 0.5601, 0.9064], ["O", 0.0799, 0.3331, 0.7586], ["Ta", 0.6391, 0.0431, 0.7563], ["O", 0.9721, 0.1204, 0.6919], ["O", 0.1162, 0.2714, 0.8676], ["O", 0.8331, 0.5904, 0.6843], ["O", 0.029, 0.042, 0.6357], ["O", 0.1757, 0.8841, 0.9639], ["O", 0.9747, 0.4989, 0.6395], ["O", 0.2192, 0.1841, 0.9143], ["Ti", 0.8198, 0.962, 0.7069], ["O", 0.9475, 0.5187, 0.7732], ["O", 0.4876, 0.9755, 0.6356], ["Ti", 0.1699, 0.0111, 0.9427], ["Ti", 0.4054, 0.0606, 0.7221], ["O", 0.3334, 0.6668, 0.9572], ["Ti", 0.2211, 0.8016, 0.895], ["Ti", 0.9435, 0.5147, 0.6758], ["O", 0.4917, 0.4715, 0.9617], ["Ti", 0.7459, 0.9638, 0.8797], ["O", 0.6567, 0.8507, 0.6326], ["O", 0.245, 0.5534, 0.6865], ["O", 0.9597, 0.7041, 0.7398], ["O", 0.0487, 0.5035, 0.8542], ["O", 0.6436, 0.023, 0.7974], ["O", 0.6828, 0.8587, 0.9609], ["Ta", 0.8753, 0.553, 0.8754], ["O", 0.9769, 0.9444, 0.7235], ["O", 0.7609, 0.9874, 0.7418], ["O", 0.3745, 0.8378, 0.6779], ["O", 0.5627, 0.432, 0.6858], ["Ta", 0.9714, 0.3235, 0.8751], ["O", 0.1941, 0.6194, 0.7411], ["O", 0.8406, 0.137, 0.8637], ["Ti", 0.723, 0.6972, 0.8413], ["O", 0.0313, 0.4941, 0.9644], ["O", 0.1891, 0.8452, 0.6351], ["O", 0.5001, 0.9667, 0.961]]}, "definitions": "The barrier for holes is the channel's valence edge less the insulator's, and that for electrons is the insulator's conduction edge less the channel's. By our own rule, the glass's valence edge passes over one filled level for every 20 anions, which in oxides usually puts it 0.2 to 0.7 eV under the highest, and with nitrogen can put it further. Its conduction edge passes over up to as many empty levels that are spread over fewer than ten atoms.", "run_times": ["r²SCAN and HSE06 on the channel's crystal (4 atoms): 11 s on 16 vCPUs (Intel Xeon).", "melt, quench and vibrations of the glass with PET-MAD, 6 runs (104 atoms): 1,724 to 2,009 s each on 4 vCPUs (AMD EPYC).", "r²SCAN relaxation of the glass in the DFT code, 6 runs (104 atoms): 278 to 1,046 s each on 16 vCPUs (AMD EPYC, Intel Xeon).", "levels of the glass in the DFT code, once with HSE06 and twice with dielectric-dependent PBE0, 6 runs (104 atoms): 408 to 972 s each on 16 vCPUs (AMD EPYC, Intel Xeon).", "melt and quench of the insulator on the channel with PET-MAD, 10 runs (284 atoms): 554 to 1,378 s each on 16 vCPUs (AMD EPYC, Intel Xeon).", "r²SCAN relaxation of the stack in the DFT code, 10 runs (374 atoms): 378 to 1,864 s each on 16 vCPUs (Intel Xeon)."]}